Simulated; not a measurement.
{"formula": "Cs2V4O9", "space_group": "P4_2/m", "property": "phonon spectrum", "method": {"name": "harmonic phonons by finite displacements in r²SCAN+U", "program": "The DFT code for the forces and phonopy 4.13 for the interpolation, with our own scripts for the force constants and sums", "known_error": "In our tests of r²SCAN on magnetic insulators, mostly with a U, the highest optical frequency at Γ, without any longitudinal shift, was typically 1% from the measured one and at worst 35% (17 crystals), and the entropy, which lacks the spins' part, up to 22% too low (4)."}, "notes": ["The force constants are from frozen waves at 6 distinct wavevectors, on a superlattice that is at least 11 Å across.", "The LO–TO splitting is from Born charges and ε∞ found by perturbation theory with PBEsol+U, on the crystal as relaxed in PBEsol+U, with a U of 2.4 eV on V, so the longitudinal modes and the highest frequency are less sure than the rest.", "The sums over the modes are given whether or not the crystal survives to each temperature, and leave out anharmonicity, thermal expansion and the spins' part.", "An instability between the calculated wavevectors could be missed, as could a weak one to a uniform strain.", "The Debye temperature is that of a Debye spectrum with the same mean frequency, and can lie far from the usual one, which rests on the sound waves.", "The dispersion's lines are in the reciprocal axes of the conventional cell, and run from Γ up to the wave that doubles the primitive cell. A point with * is interpolated, which is least sure for the lowest branches, and can make a real mode imaginary. At ζ = 0 the longitudinal modes have their shift for that direction.", "The remaining notes are on the crystal's structure and ground state.", "r²SCAN+U can choose the wrong magnetic order, or give one to a crystal that really has none.", "A U can give moments to a compound with one d electron that really has none, as it does the metal SrVO₃, and VO₂, whose ions really pair."], "caution": "The crystal's structure or ground state is in some doubt; see the notes after the results.", "values": {"has_imaginary_modes": false, "highest_frequency_cm-1": 1022, "optical_frequencies_at_gamma_cm-1": [28, 28, 41, 41, 51, 51, 56, 56, 67, 71, 71, 73, 74, 76, 85, 111, 111, 122, 122, 132, 135, 146, 147, 180, 180, 182, 182, 192, 194, 197, 199, 237, 237, 241, 241, 246, 250, 278, 278, 280, 280, 294, 294, 297, 298, 344, 344, 349, 350, 389, 391, 401, 401, 402, 402, 419, 419, 481, 483, 501, 502, 502, 502, 502, 502, 522, 522, 567, 567, 567, 567, 645, 645, 707, 707, 710, 710, 722, 735, 931, 931, 943, 952, 952, 1007, 1011, 1022], "frequencies_at_zone_boundary_cm-1": {"Z": [16, 16, 20, 20, 40, 40, 43, 43, 52, 52, 54, 54, 71, 71, 74, 74, 97, 97, 112, 112, 120, 120, 134, 134, 147, 147, 180, 180, 182, 182, 193, 193, 198, 198, 238, 238, 241, 241, 248, 248, 279, 279, 280, 280, 294, 294, 297, 297, 344, 344, 350, 350, 390, 390, 401, 401, 402, 402, 419, 419, 483, 483, 502, 502, 502, 502, 502, 502, 522, 522, 567, 567, 567, 567, 645, 645, 707, 707, 710, 710, 735, 735, 931, 931, 952, 952, 1009, 1009, 1020, 1020], "M": [37, 37, 38, 40, 44, 49, 49, 51, 61, 76, 77, 77, 77, 86, 88, 96, 96, 103, 113, 113, 121, 128, 164, 167, 167, 170, 171, 174, 174, 177, 186, 192, 208, 208, 217, 222, 228, 228, 230, 237, 280, 288, 293, 293, 295, 295, 295, 299, 316, 316, 318, 318, 387, 388, 404, 404, 409, 409, 442, 447, 453, 457, 491, 491, 495, 495, 497, 497, 585, 585, 586, 586, 598, 600, 644, 645, 728, 728, 733, 733, 734, 741, 937, 945, 951, 951, 956, 961, 966, 966], "A": [37, 37, 39, 39, 48, 48, 49, 49, 74, 74, 76, 76, 77, 77, 95, 95, 100, 100, 109, 109, 125, 125, 167, 167, 167, 167, 173, 173, 174, 174, 190, 190, 211, 211, 222, 222, 225, 225, 231, 231, 284, 284, 294, 294, 295, 295, 297, 297, 316, 316, 317, 317, 387, 387, 404, 404, 408, 408, 444, 444, 456, 456, 491, 491, 496, 496, 497, 497, 585, 585, 586, 586, 599, 599, 644, 644, 728, 728, 733, 733, 738, 738, 940, 940, 951, 951, 959, 959, 966, 966], "X": [40, 45, 50, 50, 51, 52, 53, 59, 61, 63, 66, 67, 69, 70, 85, 87, 89, 95, 110, 119, 120, 129, 132, 137, 170, 171, 176, 180, 180, 186, 191, 197, 200, 203, 207, 213, 216, 224, 224, 233, 276, 276, 291, 293, 306, 307, 328, 330, 336, 339, 340, 345, 365, 368, 369, 372, 424, 426, 435, 438, 459, 460, 472, 474, 501, 502, 536, 536, 546, 547, 559, 560, 634, 642, 670, 675, 685, 688, 714, 733, 740, 747, 935, 938, 950, 964, 964, 969, 971, 980], "R": [42, 47, 48, 49, 51, 53, 54, 58, 61, 63, 64, 67, 74, 76, 79, 84, 92, 92, 112, 118, 121, 127, 134, 136, 170, 173, 176, 176, 183, 185, 192, 195, 203, 204, 206, 212, 216, 222, 227, 230, 276, 276, 291, 293, 306, 307, 328, 330, 336, 338, 342, 343, 367, 368, 369, 370, 425, 426, 436, 436, 459, 460, 473, 474, 501, 501, 536, 536, 547, 547, 559, 559, 637, 639, 671, 674, 686, 687, 719, 726, 742, 746, 935, 942, 950, 958, 964, 969, 974, 979]}, "dispersion_cm-1": {"(ζ, 0, 0)": {"ζ = 0": [0, 0, 0, 28, 28, 41, 41, 51, 51, 56, 64, 67, 71, 71, 73, 74, 76, 85, 111, 111, 122, 125, 132, 135, 146, 147, 180, 180, 182, 183, 192, 194, 197, 199, 237, 237, 241, 243, 246, 250, 278, 278, 280, 282, 294, 295, 297, 298, 344, 344, 349, 350, 389, 391, 401, 401, 402, 405, 419, 419, 481, 483, 501, 502, 502, 502, 502, 506, 522, 522, 567, 567, 567, 645, 645, 651, 707, 707, 710, 722, 735, 739, 931, 931, 943, 952, 957, 1007, 1011, 1022], "ζ = 1/4*": [16, 36, 44, 45, 46, 47, 48, 61, 63, 65, 69, 69, 70, 72, 73, 76, 81, 90, 111, 114, 120, 126, 130, 135, 148, 153, 178, 180, 181, 188, 194, 194, 199, 203, 219, 225, 226, 233, 234, 240, 273, 275, 288, 293, 303, 303, 314, 318, 333, 335, 347, 350, 371, 373, 384, 386, 415, 418, 436, 437, 465, 466, 480, 482, 500, 501, 525, 525, 539, 540, 564, 564, 614, 641, 652, 664, 695, 700, 710, 732, 733, 746, 932, 935, 943, 956, 958, 988, 997, 999], "ζ = 1/2": [40, 45, 50, 50, 51, 52, 53, 59, 61, 63, 66, 67, 69, 70, 85, 87, 89, 95, 110, 119, 120, 129, 132, 137, 170, 171, 176, 180, 180, 186, 191, 197, 200, 203, 207, 213, 216, 224, 224, 233, 276, 276, 291, 293, 306, 307, 328, 330, 336, 339, 340, 345, 365, 368, 369, 372, 424, 426, 435, 438, 459, 460, 472, 474, 501, 502, 536, 536, 546, 547, 559, 560, 634, 642, 670, 675, 685, 688, 714, 733, 740, 747, 935, 938, 950, 964, 964, 969, 971, 980]}, "(ζ, ζ, 0)": {"ζ = 0": [0, 0, 0, 28, 28, 41, 41, 51, 51, 56, 64, 67, 71, 71, 73, 74, 76, 85, 111, 111, 122, 125, 132, 135, 146, 147, 180, 180, 182, 183, 192, 194, 197, 199, 237, 237, 241, 243, 246, 250, 278, 278, 280, 282, 294, 295, 297, 298, 344, 344, 349, 350, 389, 391, 401, 401, 402, 405, 419, 419, 481, 483, 501, 502, 502, 502, 502, 506, 522, 522, 567, 567, 567, 645, 645, 651, 707, 707, 710, 722, 735, 739, 931, 931, 943, 952, 957, 1007, 1011, 1022], "ζ = 1/4*": [28, 32, 40, 45, 48, 51, 55, 56, 62, 66, 66, 73, 73, 75, 78, 85, 93, 106, 111, 114, 121, 126, 140, 147, 148, 155, 176, 178, 182, 184, 191, 198, 198, 210, 211, 222, 223, 228, 232, 236, 272, 273, 300, 301, 302, 303, 304, 308, 330, 332, 351, 354, 359, 363, 383, 385, 414, 418, 446, 448, 458, 459, 482, 484, 495, 496, 515, 515, 560, 560, 572, 573, 618, 632, 650, 650, 699, 709, 719, 733, 737, 747, 935, 937, 944, 954, 961, 976, 983, 989], "ζ = 1/2": [37, 37, 38, 40, 44, 49, 49, 51, 61, 76, 77, 77, 77, 86, 88, 96, 96, 103, 113, 113, 121, 128, 164, 167, 167, 170, 171, 174, 174, 177, 186, 192, 208, 208, 217, 222, 228, 228, 230, 237, 280, 288, 293, 293, 295, 295, 295, 299, 316, 316, 318, 318, 387, 388, 404, 404, 409, 409, 442, 447, 453, 457, 491, 491, 495, 495, 497, 497, 585, 585, 586, 586, 598, 600, 644, 645, 728, 728, 733, 733, 734, 741, 937, 945, 951, 951, 956, 961, 966, 966]}, "(0, 0, ζ)": {"ζ = 0": [0, 0, 0, 28, 28, 41, 41, 51, 51, 56, 56, 67, 71, 71, 73, 74, 85, 102, 111, 111, 122, 122, 132, 135, 147, 147, 180, 180, 182, 182, 192, 194, 197, 199, 237, 237, 241, 241, 246, 250, 278, 278, 280, 280, 294, 295, 297, 298, 344, 344, 349, 350, 390, 391, 401, 401, 402, 402, 419, 419, 482, 483, 501, 502, 502, 502, 502, 502, 522, 522, 567, 567, 567, 567, 645, 645, 707, 707, 710, 710, 734, 735, 931, 931, 952, 952, 1007, 1011, 1013, 1022], "ζ = 1/4*": [9, 9, 21, 25, 25, 42, 42, 51, 51, 55, 55, 57, 71, 71, 74, 74, 90, 101, 112, 112, 121, 121, 133, 134, 147, 147, 180, 180, 182, 182, 193, 194, 198, 199, 238, 238, 241, 241, 247, 250, 278, 278, 280, 280, 294, 294, 297, 297, 344, 344, 349, 350, 390, 391, 401, 401, 402, 402, 419, 419, 482, 483, 501, 502, 502, 502, 502, 502, 522, 522, 567, 567, 567, 567, 645, 645, 707, 707, 710, 710, 734, 735, 931, 931, 952, 952, 1008, 1010, 1016, 1022], "ζ = 1/2": [16, 16, 20, 20, 40, 40, 43, 43, 52, 52, 54, 54, 71, 71, 74, 74, 97, 97, 112, 112, 120, 120, 134, 134, 147, 147, 180, 180, 182, 182, 193, 193, 198, 198, 238, 238, 241, 241, 248, 248, 279, 279, 280, 280, 294, 294, 297, 297, 344, 344, 350, 350, 390, 390, 401, 401, 402, 402, 419, 419, 483, 483, 502, 502, 502, 502, 502, 502, 522, 522, 567, 567, 567, 567, 645, 645, 707, 707, 710, 710, 735, 735, 931, 931, 952, 952, 1009, 1009, 1020, 1020]}}, "density_of_states": {"bin_width_cm-1": 100, "percent_of_modes": [19, 17, 13, 13, 10, 8, 5, 6, 0, 8, 0]}, "mean_frequency_cm-1": 364, "mean_frequency_by_element_cm-1": {"Cs": 57, "V": 362, "O": 433}, "debye_temperature_of_the_mean_frequency_K": 698, "widest_gap_cm-1": 181, "branch_groups": [{"branches": 40, "range_cm-1": [0, 250], "kinetic_energy_percent": {"O": 47, "Cs": 30, "V": 23}}, {"branches": 36, "range_cm-1": [269, 675], "kinetic_energy_percent": {"O": 66, "V": 34}}, {"branches": 6, "range_cm-1": [685, 750], "kinetic_energy_percent": {"O": 89, "V": 11}}, {"branches": 8, "range_cm-1": [931, 1022], "kinetic_energy_percent": {"O": 75, "V": 25}}], "zero_point_energy_meV_per_atom": 67.7, "vibrational_free_energy_meV_per_atom": {"50 K": 67, "100 K": 64, "200 K": 51, "298 K": 30, "600 K": -69, "1000 K": -254}, "vibrational_entropy_J_per_K_mol_atoms": {"50 K": 3.3, "100 K": 8.2, "200 K": 16.8, "298 K": 23.6, "600 K": 38.3, "1000 K": 50.3}, "isochoric_heat_capacity_J_per_K_mol_atoms": {"50 K": 5.0, "100 K": 9.4, "200 K": 15.4, "298 K": 18.8, "600 K": 22.8, "1000 K": 24.1}, "isochoric_specific_heat_at_298_K_J_per_g_K": 0.459, "mean_on_site_force_constant_N_per_m": {"Cs": 29, "V": 570, "O": 245}, "rms_displacement_along_one_axis_at_298_K_Å": {"Cs": 0.151, "V": 0.093, "O": 0.124}, "rms_displacement_along_one_axis_at_0_K_Å": {"Cs": 0.049, "V": 0.04, "O": 0.064}, "rms_displacement_by_axis_at_298_K_Å": {"Cs": {"c": 0.17, "perpendicular to c": 0.141}, "V": {"c": 0.111, "perpendicular to c": 0.082}, "O": {"c": 0.136, "perpendicular to c": 0.118}}}, "structure": {"cell": {"a": 5.731, "c": 15.281}, "sites": [["Cs", "4j", 0.2516, 0.2707, 0], ["V", "8k", 0.1426, 0.2897, 0.2983], ["O", "2e", 0, 0, 0.25], ["O", "8k", 0.1849, 0.621, 0.2828], ["O", "8k", 0.2149, 0.2362, 0.3994]], "relaxed_in": "r²SCAN+U (U = 1 eV on V)", "starting_structure": "a calculated one from the Materials Project"}, "ground_state": {"method": "r²SCAN+U", "program": "dft", "energy_above_hull_meV_per_atom": 0, "magnetic_order": "antiferromagnetic", "kind_of_order_is_decided_in_this_method": false}, "notes_on_the_results": {"notes": ["The optical frequencies at Γ are without the shift of the longitudinal modes, which takes none above the highest.", "The zone's boundary is listed only where a wave doubles the cell. The softest mode there has 42% of its kinetic energy on Cs, 35% on V and 23% on O, and moves the atoms mostly perpendicular to c.", "The forces are those of its calculated antiferromagnetic order at 0 K.", "The remaining notes are on the crystal's structure and ground state.", "The magnetic order is undecided, since the lowest states are too close to rank with confidence."]}, "run_times": {"this_property": ["r²SCAN+U single point, 108 runs (spin-polarised): from 36 s (60 atoms, 32 k-points) to 4.4 min (120 atoms, 16 k-points) on 16 vCPUs, summing to 4.6 h.", "PBEsol+U single point, 2 runs (60 atoms, 8 k-points, spin-polarised): 23 to 33 s each on 4 vCPUs (AMD EPYC).", "PBEsol+U single point (60 atoms, 75 k-points, spin-polarised): 35 s on 16 vCPUs (AMD EPYC).", "PBEsol+U search for the lowest filling of the orbitals (60 atoms, 4 k-points, spin-polarised, light settings): 32 s on 4 vCPUs (AMD EPYC).", "PBEsol+U relaxation (60 atoms, 8 k-points, spin-polarised, 5 steps): 19 s on 16 vCPUs (AMD EPYC).", "PBEsol+U single point with band energies, 3 runs (60 atoms, 75 k-points, spin-polarised): from 49 s (bands at 18 k-points) to 2.0 min (bands at 53 k-points) on 16 vCPUs (AMD EPYC), summing to 4.7 min.", "PBEsol+U DFPT permittivity and Born charges with their ground state (60 atoms, 16 k-points, further k-points of its own for the field's response, spin-polarised): 88 s on 16 vCPUs (AMD EPYC).", "phonopy, phonon spectrum and thermal properties from given force constants (30 atoms): 8 s on 4 vCPUs (Intel Xeon).", "phonopy, phonon density of states from given force constants (30 atoms): 5 s on 4 vCPUs (Intel Xeon).", "phonopy, phonon dispersion from given force constants (30 atoms): 3 s on 4 vCPUs (Intel Xeon).", "Together these used 76 vCPU-hours."]}}